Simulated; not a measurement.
{"formula": "Zn2I3Br", "space_group": "Pmm2", "property": "orbital make-up of the electronic states", "method": {"name": "r²SCAN+rVV10, with Löwdin's projections of the states", "program": "our DFT code", "known_error": "In our tests on 61 crystals, our DFT code and VASP agreed within 0.05 eV on a centre and 1 point on a share nine times in ten, but another choice of orbitals often changes a share by 10 to 60% of itself, and typically moves a centre by 0.1 eV, or by 0.3 for an early metal's d and 0.7 for a metal's p."}, "notes": ["Our DFT code projects the states on free atoms' orbitals, made orthogonal by Löwdin's method, and our own script averages over energy, so counts and shares are approximate.", "A shell's centre is the mean energy of the middle 80% of its filled states, over all its element's atoms, and its marks are the means around their 10% and 90% points. Its count includes its share of the bonds, so a formally empty shell has one too.", "In our tests against measurement (in arXiv:1505.05245 and arXiv:2007.11150), r²SCAN put the d states of Zn and Cd 1.6 to 3.2 eV too high.", "Energies are from the valence-band top, and states are counted down to −17 eV. A shell may have gaps between its marks, so its centre is a mean and needn't be a level. Weight in a distant band can pull a mark far out, and the centre too.", "The shares of the highest filled and the lowest empty state are means over any states that are degenerate with them. Those within 0.3 eV can differ, since a flatter band nearby can outweigh that state.", "These states are calculated without spin–orbit coupling, which would split Br 4p and I 5p.", "The remaining notes are on the crystal's structure and ground state.", "The gap of a halide in r²SCAN+rVV10 is typically 25 to 35% too narrow, by our tests.", "With spin–orbit coupling a gap in r²SCAN+rVV10 is usually too narrow, so it needn't be nearer the real one than the gap without."], "caution": "Some of these results are doubtful; see the notes after them.", "values": {"filled_shells": {"Zn 3d": {"electrons_per_atom": 10.0, "centre_eV": -6.47, "lower_mark_eV": -6.7, "upper_mark_eV": -6.2}, "I 5p": {"electrons_per_atom": 5.5, "centre_eV": -1.86, "lower_mark_eV": -4.1, "upper_mark_eV": -0.5}, "Br 4p": {"electrons_per_atom": 5.6, "centre_eV": -2.56, "lower_mark_eV": -4.9, "upper_mark_eV": -1.2}}, "shares_within_0.3_eV_of_the_valence_band_top_percent": {"I 5p": 97, "Br 4p": 2, "Zn 3d": 1, "the rest": 1}, "shares_within_0.3_eV_of_the_conduction_band_bottom_percent": {"I 5p": 17, "Br 4p": 7, "the rest": 76}, "shares_of_the_highest_filled_state_percent": {"I 5p": 97, "Zn 3d": 1, "Br 4p": 1}, "shares_of_the_lowest_empty_state_percent": {"I 5p": 15, "Br 4p": 6, "the rest": 79}}, "structure": {"cell": {"a": 4.05, "b": 4.123, "c": 12.13}, "sites": [["Zn", "1a", 0, 0, 0], ["Zn", "1d", 0.5, 0.5, 0.4823], ["I", "1b", 0, 0.5, 0.3473], ["I", "1b", 0, 0.5, 0.8684], ["I", "1c", 0.5, 0, 0.6154], ["Br", "1c", 0.5, 0, 0.1148]], "relaxed_in": "r²SCAN+rVV10", "starting_structure": "a calculated one from the Open Quantum Materials Database"}, "ground_state": {"method": "r²SCAN+rVV10", "program": "our DFT code", "energy_above_hull_meV_per_atom": 11, "magnetic_order": "none"}, "notes_on_the_results": {"notes": ["The rest of the states lies in shells that aren't named, such as most elements' outer s, or in no orbital, as between the atoms. At the conduction-band bottom it is so large that the named shells are a poor description. Most metals' empty p shells aren't projected on, so their neighbours' counts and shares take in part of that weight."]}, "run_times": {"this_property": ["Our DFT code, r²SCAN+rVV10 single point with density of states (6 atoms, 108 k-points, 980-point k-mesh for the density of states): 23 s on 16 vCPUs (Intel Xeon)."]}}